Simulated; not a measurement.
{"formula": "BiIn3Se6", "space_group": "P2_1/m", "property": "electric field gradients and quadrupole couplings", "method": {"name": "r²SCAN+rVV10", "program": "dft", "known_error": "In our tests on 74 crystals, 83 quadrupole couplings of various elements lay typically 10% from the measured ones, and within 25% four times in five, though small ones can be far off."}, "notes": ["The gradients are for atoms at rest. Vzz is the tensor's principal value of largest size. A coupling is the size of eQVzz/h, for the isotope's tabulated quadrupole moment Q (Stone, IAEA, INDC(NDS)-0833, 2021, and for Bi arXiv:2503.19488). A site's number counts its element's sites in the structure's order. The gradients are calculated with harder PAW data than usual, which can change the gradients at elements other than Bi by about a tenth.", "Spin–orbit coupling is left out, which can move the gradients at and beside Bi and In. In our tests it moved some heavy elements' by next to nothing, and Bi's in Bi₂Se₃ by over half.", "The remaining notes are on the crystal's structure and ground state.", "Without spin–orbit coupling, the gap in r²SCAN+rVV10 of a compound of Pb, Bi or Po can be far wider than the real one, as it is in PbTe and Bi₂Te₃.", "With spin–orbit coupling a gap in r²SCAN+rVV10 is usually too narrow, so it needn't be nearer the real one than the gap without."], "caution": "Some of these results are doubtful; see the notes after them.", "values": {"sites": {"Bi": {"Vzz_1e21_V_per_m2": -17.5, "asymmetry": 0.03, "Vzz_axis": "towards a neighbouring Se", "isotope": "209Bi", "quadrupole_coupling_size_MHz": 179, "highest_NQR_line_MHz": 29.7}, "In1": {"Vzz_1e21_V_per_m2": -9.71, "asymmetry": 0.72, "isotope": "115In", "quadrupole_coupling_size_MHz": 181, "highest_NQR_line_MHz": 28.9}, "In2": {"Vzz_1e21_V_per_m2": 9.21, "asymmetry": 0.05, "isotope": "115In", "quadrupole_coupling_size_MHz": 172, "highest_NQR_line_MHz": 28.7}, "In3": {"Vzz_1e21_V_per_m2": -8.36, "asymmetry": 0.97, "isotope": "115In", "quadrupole_coupling_size_MHz": 156, "highest_NQR_line_MHz": 23.9}, "Se1": {"Vzz_1e21_V_per_m2": 5.21, "asymmetry": 0.78}, "Se2": {"Vzz_1e21_V_per_m2": -5.15, "asymmetry": 0.48}, "Se3": {"Vzz_1e21_V_per_m2": -22.3, "asymmetry": 0.21}, "Se4": {"Vzz_1e21_V_per_m2": -6.74, "asymmetry": 0.75}, "Se5": {"Vzz_1e21_V_per_m2": 12.6, "asymmetry": 0.77}, "Se6": {"Vzz_1e21_V_per_m2": 8.91, "asymmetry": 0.56}}}, "structure": {"cell": {"a": 13.11, "b": 4.032, "c": 13.149, "beta": 129.74}, "sites": [["Bi", "2e", 0.094, 0.25, 0.1842], ["In", "2e", 0.2736, 0.25, 0.9852], ["In", "2e", 0.4843, 0.25, 0.6125], ["In", "2e", 0.8822, 0.25, 0.3496], ["Se", "2e", 0.0244, 0.25, 0.7631], ["Se", "2e", 0.1506, 0.25, 0.5423], ["Se", "2e", 0.4872, 0.25, 0.2368], ["Se", "2e", 0.6632, 0.25, 0.5798], ["Se", "2e", 0.6634, 0.25, 0.099], ["Se", "2e", 0.8465, 0.25, 0.9381]], "relaxed_in": "r²SCAN+rVV10", "starting_structure": "a calculated one from the Alexandria database"}, "ground_state": {"method": "r²SCAN+rVV10", "program": "dft", "energy_above_hull_meV_per_atom": 13, "magnetic_order": "none"}, "notes_on_the_results": {"notes": ["By Löwdin's projections, Bi's p orbital along the axis of Vzz holds 0.80 electrons, and the two across it 0.75 each on average. These counts move charge from anions to cations, so they compare only between sites with like neighbours, and to about 0.03 electron. In our tests an imbalance of under 0.2 electron followed the gradient poorly.", "Where the asymmetry is near 1, Vzz's sign and axis say little.", "The remaining notes are on the crystal's structure and ground state.", "The crystal's relaxation moved far from the starting structure.", "The crystal's strongest bonds, judged by their lengths, formed chains before its relaxation, and now form a three-dimensional network.", "The ground state's band edges weren't searched for again with spin–orbit coupling, so its gap with that may be too wide."]}, "run_times": {"this_property": ["r²SCAN+rVV10 single point with electric field gradients (20 atoms, 80 k-points, 800 eV cutoff): 38 s on 16 vCPUs (AMD EPYC).", "r²SCAN+rVV10 single point (20 atoms, 80 k-points): 32 s on 16 vCPUs (AMD EPYC).", "Together these used 19 vCPU-minutes."]}}